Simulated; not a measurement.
{"formula": "Ni2CrSnO6", "space_group": "R3", "property": "Bader charges", "method": {"name": "r²SCAN+U (U = 2.4 eV on Ni and 1 eV on Cr), with Bader's analysis of the density", "program": "our DFT code", "known_error": "In our tests on over 100 crystals, our DFT code's and VASP's mean charges of an element differed by 0.01 e in the median, and by about 0.3 e at most, in perchlorates, where our DFT code's match a calculation with all the electrons."}, "notes": ["A Bader charge is not an oxidation state: in a salt it's usually smaller, and in an alloy it also counts how the atoms share the space.", "Our own script averages the atoms' charges, and gives any maximum of the density on a bond between two like atoms of a non-metal or metalloid to those atoms.", "Electrons between the atoms, as in an electride, count as an atom's unless the density has a maximum there.", "The values leave out spin–orbit coupling.", "The remaining notes are on the crystal's structure and ground state.", "r²SCAN+U can choose the wrong magnetic order, or give one to a crystal that really has none."], "caution": "The crystal's structure or ground state is in some doubt; see the notes after the results.", "structure": {"cell": {"a": 5.084, "c": 13.726}, "sites": [["Ni", "3a", 0, 0, 0], ["Ni", "3a", 0, 0, 0.4979], ["Cr", "3a", 0, 0, 0.6976], ["Sn", "3a", 0, 0, 0.2021], ["O", "9b", -0.0088, 0.6862, 0.0975], ["O", "9b", 0.0047, 0.299, 0.6006]], "relaxed_in": "r²SCAN+U (U = 2.4 eV on Ni and 1 eV on Cr)", "starting_structure": "a calculated one from the Alexandria database"}, "values": {"mean_charges_e": {"Ni": 1.37, "Cr": 1.96, "Sn": 2.55, "O": -1.21}, "mean_basin_volumes_Å3": {"Ni": 8.3, "Cr": 7.6, "Sn": 9.9, "O": 11.4}}, "ground_state": {"method": "r²SCAN+U", "program": "our DFT code", "energy_above_hull_meV_per_atom": 71, "magnetic_order": "ferromagnetic"}, "notes_on_the_results": {"notes": ["The remaining notes are on the crystal's structure and ground state.", "The gap depends on the magnetic order: on the k-points of the final runs in r²SCAN+U, an order with opposed spins at +15.7 meV per Ni or Cr atom has a gap of about 0.3 eV, where the given order has none.", "The crystal comes out as a metal with its U, which suits insulators: a U favours moments, and an order of charges or orbitals that would open a gap can be missed."]}, "run_times": {"this_property": ["Our DFT code, r²SCAN+U single point with Bader charges (10 atoms, 10×10×10 k-mesh, spin-polarised): 58 s on 16 vCPUs (AMD EPYC)."]}}